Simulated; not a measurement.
{"formula": "BiSiSe3", "space_group": "R-3", "property": "point defect", "of": {"defect": "Se vacancy"}, "method": {"name": "r²SCAN+rVV10 supercell at one k-point, searched from several starting structures in PBEsol, corrected for its size, and set against HSE06's band edges", "program": "VASP 6.6.1, with our DFT code for the band edges and the permittivity, and pydefect 0.10.1 for the correction", "known_error": "Seven anion vacancies' levels were 0.6 eV from measured ones on average; formation energies were 0.5 eV off for Schottky and Frenkel pairs, nearly all in halides, and a like calculation of neutral oxygen vacancies was 0.8 eV off."}, "notes": ["Charges from +2 to −4 were calculated, in a supercell of 50 atoms whose images lie 10.4 Å apart. There, at one mean-value k-point, away from Γ, VASP relaxed 13 defect structures with PBEsol, and then, with r²SCAN+rVV10, the best at each charge that the defect held. A relaxation stops, often at its first step in the second functional, once it is predicted to gain under 4 meV more in the first or 8 meV in the second, and that gain is counted. One that runs out of steps may have up to 50 meV left. The size correction (after Kumagai and Oba) uses a static permittivity of 7 to 29 by axis.", "The remaining notes are on the crystal's structure and ground state.", "The ground state's two gaps alone don't show whether spin–orbit coupling has inverted the bands.", "Without spin–orbit coupling, the gap in r²SCAN+rVV10 of a compound of Pb, Bi or Po can be far wider than the real one, as it is in PbTe and Bi₂Te₃.", "With spin–orbit coupling a gap in r²SCAN+rVV10 is usually too narrow, unless the bands are inverted, so it needn't be nearer the real one than the gap without."], "caution": "Some of these results are doubtful; see the notes after them.", "structure": {"cell": {"a": 6.797, "c": 20.546}, "sites": [["Bi", "6c", 0, 0, 0.1671], ["Si", "6c", 0, 0, 0.4442], ["Se", "18f", 0.0018, 0.3207, 0.5908]], "relaxed_in": "r²SCAN+rVV10", "starting_structure": "a guess, made by putting other elements into another crystal's structure, and relaxing or resizing it with learned potentials"}, "values": {"host_band_gap_eV": 1.3, "stable_charges": [2, 1, 0, -2], "further_charges_may_be_stable": true, "transition_levels": [{"charges": "+2/+1", "above_valence_band_eV": 0.08, "below_conduction_band_eV": 1.22}, {"charges": "+1/0", "above_valence_band_eV": 0.08, "below_conduction_band_eV": 1.22}, {"charges": "0/-2", "above_valence_band_eV": 0.76, "below_conduction_band_eV": 0.55}], "formation_energy_with_fermi_level_at_valence_band_top_eV": {"+2": 1.46, "+1": 1.53, "0": 1.62, "-2": 3.12, "-3": 4.73, "-4": 6.21}, "formation_energy_with_fermi_level_in_mid_gap_eV": 1.62, "growth_for_these_energies": {"favours_the_defect": "most", "chemical_potentials_from_elements_at_0_K_eV": {"Se": -0.8}, "in_equilibrium_with": ["elemental Bi", "elemental Si"]}, "opposite_growth": {"chemical_potentials_from_elements_at_0_K_eV": {"Se": -0.44}, "in_equilibrium_with": ["solid Bi₂Se₃ from the Materials Project", "solid SiSe₂ (structure by analogy)"], "adds_to_formation_energy_eV": 0.35}, "unpaired_electrons": {"+2": 0, "+1": 1, "0": 0, "-2": 0}}, "ground_state": {"method": "r²SCAN+rVV10", "program": "our DFT code", "energy_above_hull_meV_per_atom": 0, "magnetic_order": "none"}, "notes_on_the_results": {"notes": ["Aligned by the mean electrostatic potential, HSE06's valence-band top lies 0.16 eV below r²SCAN+rVV10's, and its conduction-band bottom 0.10 eV above r²SCAN+rVV10's, whose gap is 1.04 eV with the supercell's settings. These values leave out spin–orbit coupling, which narrows the ground state's gap by 0.52 eV. Unless it is said below, a deep level stays put while those edges move, so its depth changes by that edge's shift.", "The level (0/−2) is where those two charges cross, but the charge −1 may be stable between them, since its hole might trap itself in so polar a crystal, and no distortion that would trap it was calculated. The charge of 0 may not be stable at all, since the state at a charge of −1 may lie lower.", "At a charge of 0, its nearest Si (at first 2.29 Å away) moves about 0.4 Å inwards. At a charge of +1, with one unpaired electron and 34% of the atoms' spin on one Si, its nearest Si (at first 2.29 Å away) moves about 0.05 Å inwards. At a charge of +2, its nearest Si (at first 2.29 Å away) moves about 0.8 Å outwards, and one Se and one Si have formed a bond of 2.50 Å. At a charge of −2, its nearest Si (at first 2.29 Å away) moves about 0.3 Å inwards.", "At a charge of −4 it or the atoms near it can rearrange, but the best such structure that was found misses being stable by 0.48 eV where it comes nearest: its nearest Si (at first 2.29 Å away) moves about 0.45 Å inwards.", "That near the valence-band top, and at so high a charge, (+2/+1) may not lie in the gap at all, given the error of the correction for the cell's size.", "These further numbers aren't settled. A state at a charge of −1 isn't counted, since a carrier might trap itself more deeply. If it is counted, then by r²SCAN+rVV10's own states, at +2, +1, 0, −1, −2, −3 and −4, the metastable (−1/−2) lies 0.60 eV below the conduction-band bottom.", "The size correction reaches 1.6 eV, so the energy at a charge of −4 is less sure. The level (+2/+1) lies inside r²SCAN's own valence band, and would leave the gap if it moved with that edge to HSE06's. The level (+1/0) lies inside r²SCAN's own valence band, and would leave the gap if it moved with that edge to HSE06's. The charge +1 is stable by only 0.01 eV, which is within this method's error, so it may not be stable at all."]}, "run_times": {"this_property": ["Our DFT code, r²SCAN single point, 2 runs (10 atoms): 10 s (50 k-points) and 22 s (196 k-points) on 4 vCPUs (Intel Xeon).", "Our DFT code, r²SCAN single point with band energies, 2 runs (10 atoms, 50 k-points): 9 s (bands at 3 k-points) and 19 s (bands at 36 k-points) on 4 vCPUs.", "Our DFT code, HSE06 single point with band energies (10 atoms, 4×4×4 k-mesh, bands at 1 k-point): 2.0 min on 16 vCPUs (Intel Xeon).", "Our DFT code, r²SCAN single point with band energies (10 atoms, 81 k-points, bands at 4 k-points): 10 s on 4 vCPUs (Intel Xeon).", "Our DFT code, r²SCAN DFPT Γ-point phonons, permittivity and Born charges with their ground state (10 atoms, 98 k-points, further k-points of its own for the field's response): 97 s on 16 vCPUs (Intel Xeon).", "pydefect, finite-size charge corrections, 18 runs: 2 to 3 s each on 4 vCPUs (AMD EPYC), summing to 38 s.", "Its runs, timed or not, include those on the perfect crystal, and any on an element, but not those behind its hull of competing phases."]}}